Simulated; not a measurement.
{"material": "amorphous SiO₂/largely crystalline HfO₂ with an oxide layer of 75% Li and 25% Eu", "family": "dipole layers between amorphous silica and largely crystalline hafnia", "design": {"dopant": "Li", "codopant": "Eu", "share": 25}, "added_cations_1e14_per_cm2": {"Eu": 1.81, "Li": 5.44}, "method": "Learned potentials made this structure. NEP89 quenched the two films, and PET-MAD relaxed them, and then, with every mass set to 25 u, melted the middle of the stack at 5000 K, held it at 3200 K for 4.5 ps, cooled it to 1400 K in 9 ps and then to 100 K, and relaxed it. r²SCAN in VASP at 420 eV (PAW, Γ point, dipole correction) then relaxed it for up to 12 steps, towards 0.12 eV/Å. Atoms tagged 0 stayed where the potentials put them, and those tagged 2 moved as one body. A threshold shift is the vacuum step of a blank, which is the same stack with a layer of HfO₂, less this stack's. The learned potential is poor for open 4f shells, so it melted Y in place of Eu, and only the DFT relaxation tells the two apart. There Eu is trivalent, with its 4f electrons held in the core, so their levels are left out of the gap. Our DFT code has no PAW file of Eu, Gd or Yb with 4f in the core, so VASP calculated these cells. The undoped ones are our DFT code's.", "check_against_measurements": "This method missed its check: for six elements, differences between mean shifts were 0.32 V off, where 0.25 was allowed and predicting no change gives 0.44. That supports a large change's direction, and not its size. The other quantities are unchecked. No measured shift was compared for Eu. No measured shift was compared for Li.", "limits": "There is no silicon channel, gate metal or fixed charge, and the layer was put at the interface by hand. The potentials have no explicit long-range electrostatics. PET-MAD's energies favour large dipoles more than r²SCAN's do, so it probably exaggerates differences between layers. The slab's free faces can set its gap. The melt's height is fixed by an assumed volume for each oxide, which the added thickness mostly repeats.", "note": "This is one small glass. Its step scatters from glass to glass by 0.6 to 1.2 V, depending on the layer, so only the mean of many is a prediction. A state's shares are of its weight inside VASP's PAW spheres, and another division would give other shares.", "zero_of_the_shifts": "The blank only adds HfO₂ to HfO₂, which should shift nothing, yet its vacuum step lies 0.26 ± 0.05 V from that of the stack with no layer, for an unknown cause. So the zero of these shifts is unsure by about that much, and those from the blank were mostly more negative than the measured ones.", "threshold_shift_of_all_cells_V": {"mean": -0.708, "standard_error": 0.075, "cells": 128, "mean_from_the_stack_with_no_layer": -0.443}, "r2SCAN": {"vacuum_step_hafnia_less_silica_eV": -0.394, "slab_gap_eV": 4.49, "highest_filled_state_shares": {"O": 0.92, "Si": 0.0, "Hf": 0.07, "Li": 0.0, "Eu": 0.01}, "lowest_empty_state_shares": {"O": 0.16, "Si": 0.0, "Hf": 0.84, "Li": 0.0, "Eu": 0.0}, "threshold_shift_V": -1.383, "largest_force_left_eV_per_angstrom": 0.071, "dopants": {"Eu": {"effective_coordination_number": 4.96, "oxygen_bond_angstrom": 2.291, "share_of_its_oxygens_on_Si": 0.67, "share_of_its_oxygens_on_Hf": 0.33}, "Li": {"effective_coordination_number": 3.3, "oxygen_bond_angstrom": 1.972, "share_of_its_oxygens_on_Si": 0.83, "share_of_its_oxygens_on_Hf": 0.28}}, "Si_O_Si_bridges": 41, "oxygens_on_one_Si": 14, "O_O_bonds": 0}, "structure_from_the_learned_potentials": {"cell_angstrom": [10.5, 10.5, 28.0], "elements": "O O Si O Si Si Si O O O O Si O O O O O O O Si O Si O Si O Si Si O O Si O Si O O O O O Si O O Si O Si Si O O Si O O O O Si Si O O O Si O Si O O O O O O O O Si O Si Si O O O O O Hf O O Hf Hf Hf O O Hf O O O O O Hf O O Hf Hf Hf Hf O O O O O Hf O Hf O O O Hf O O O O O O O Hf Hf Hf Hf Hf O Hf Hf O O O O O O Hf O O Hf O O O Hf O O Hf O O O O Li O Li Li O Li O O O Li Eu Eu Li", "tags": "10101110010010010110101010010010010000111011101000000100111001110110001011212111111121122221121212111121122121122222111111212111111121111221111111111111111111", "positions_angstrom": [[3.723, 1.266, 9.944], [4.858, 1.587, 7.612], [5.03, 6.922, 9.495], [4.294, 5.002, 6.69], [0.898, 4.172, 11.138], [3.601, 0.612, 11.452], [2.91, 8.464, 15.066], [9.667, 4.363, 6.095], [8.791, 8.791, 8.238], [2.031, 0.184, 11.634], [9.619, 6.216, 7.758], [8.195, 3.984, 6.715], [4.255, 6.112, 10.642], [8.882, 0.385, 5.143], [7.023, 5.058, 6.359], [10.269, 3.7, 10.069], [2.601, 3.229, 5.879], [6.987, 8.88, 12.478], [7.823, 2.548, 10.489], [2.325, 1.642, 5.98], [3.854, 4.63, 12.789], [7.65, 1.052, 5.989], [3.785, 7.1, 14.947], [9.894, 7.629, 8.494], [0.183, 9.997, 13.308], [5.708, 5.776, 6.947], [1.197, 8.036, 6.219], [0.537, 5.638, 11.687], [0.794, 8.129, 7.816], [0.125, 5.529, 6.664], [5.998, 8.052, 10.194], [8.999, 10.402, 8.244], [2.305, 1.253, 7.583], [5.312, 7.716, 17.224], [0.942, 1.291, 5.237], [7.701, 0.554, 7.541], [5.988, 5.991, 8.535], [3.509, 1.893, 8.489], [4.507, 9.762, 11.458], [9.478, 7.377, 12.822], [3.95, 4.576, 11.146], [0.524, 9.231, 5.366], [6.054, 9.326, 11.259], [1.536, 9.479, 12.645], [1.261, 4.971, 14.381], [8.339, 3.732, 8.312], [0.966, 3.434, 13.986], [3.242, 3.494, 8.499], [4.696, 9.592, 7.055], [5.389, 7.23, 6.285], [7.774, 2.646, 5.936], [4.857, 0.524, 6.354], [4.173, 8.086, 6.963], [8.034, 5.084, 10.769], [3.883, 7.493, 8.457], [3.593, 0.827, 5.37], [8.636, 3.908, 9.902], [0.062, 7.816, 18.521], [0.029, 7.16, 11.601], [1.544, 5.079, 7.324], [6.196, 0.616, 5.456], [8.632, 0.973, 12.443], [5.138, 3.622, 10.731], [9.906, 7.439, 10.113], [0.556, 6.672, 5.598], [9.189, 0.415, 9.787], [2.422, 4.191, 10.676], [10.387, 0.167, 5.723], [2.803, 8.039, 6.102], [2.924, 4.26, 7.094], [8.136, 0.996, 10.914], [10.269, 0.291, 7.334], [4.924, 2.553, 19.62], [8.294, 0.896, 19.931], [5.988, 4.371, 21.033], [0.745, 0.744, 19.284], [1.713, 6.118, 22.01], [4.892, 6.174, 19.695], [9.578, 2.44, 17.676], [1.234, 6.237, 18.389], [4.352, 6.077, 16.665], [4.629, 3.072, 13.854], [4.085, 1.626, 12.574], [8.369, 7.922, 20.048], [9.398, 0.869, 21.788], [2.411, 5.672, 16.945], [9.532, 9.834, 17.76], [5.986, 0.871, 21.04], [8.184, 2.619, 22.134], [3.043, 7.869, 21.971], [6.876, 6.123, 20.415], [2.775, 9.244, 13.637], [7.142, 9.384, 18.294], [1.714, 9.615, 22.013], [3.85, 7.855, 20.104], [6.877, 2.62, 20.415], [0.863, 2.568, 18.714], [8.182, 6.113, 22.13], [7.551, 6.097, 18.394], [8.706, 8.082, 15.704], [2.206, 2.549, 14.577], [6.212, 0.954, 17.3], [9.4, 4.369, 21.775], [4.624, 1.949, 15.573], [5.132, 9.695, 17.471], [3.039, 0.867, 21.961], [10.462, 2.611, 21.071], [8.213, 0.704, 15.444], [6.877, 9.621, 20.418], [8.4, 4.347, 20.062], [2.423, 5.981, 20.087], [8.182, 9.615, 22.141], [10.461, 6.116, 21.074], [10.46, 9.615, 21.083], [5.986, 7.871, 21.042], [0.674, 4.364, 22.848], [4.084, 4.357, 20.126], [3.936, 0.865, 20.131], [8.122, 2.466, 14.595], [8.751, 4.403, 17.994], [5.663, 3.043, 17.008], [4.574, 4.411, 17.987], [9.399, 7.869, 21.783], [8.636, 7.908, 17.774], [3.041, 4.371, 21.959], [1.276, 10.482, 16.556], [2.108, 2.721, 17.227], [2.496, 9.64, 20.193], [4.906, 4.495, 15.473], [1.323, 8.105, 11.801], [2.756, 1.152, 16.18], [4.919, 9.584, 19.537], [0.673, 0.869, 22.857], [8.261, 0.83, 17.718], [6.576, 3.018, 13.432], [3.751, 9.622, 15.903], [0.233, 4.505, 18.857], [1.712, 2.616, 22.008], [0.672, 7.863, 22.855], [2.661, 7.949, 18.389], [1.123, 9.596, 18.303], [9.796, 5.898, 16.966], [7.184, 2.967, 18.448], [2.484, 2.716, 20.108], [3.568, 0.571, 18.044], [7.811, 6.86, 11.437], [7.507, 3.592, 16.119], [2.24, 4.115, 16.027], [5.844, 2.138, 9.936], [6.72, 0.218, 10.61], [2.926, 5.88, 13.777], [0.811, 3.098, 12.376], [9.978, 3.064, 14.506], [1.414, 7.979, 15.461], [6.746, 3.892, 11.65], [8.632, 9.47, 13.902], [10.34, 6.67, 15.008], [0.12, 1.18, 12.358]]}, "structure_after_r2SCAN": {"cell_angstrom": [10.5, 10.5, 28.0], "elements": "O O Si O Si Si Si O O O O Si O O O O O O O Si O Si O Si O Si Si O O Si O Si O O O O O Si O O Si O Si Si O O Si O O O O Si Si O O O Si O Si O O O O O O O O Si O Si Si O O O O O Hf O O Hf Hf Hf O O Hf O O O O O Hf O O Hf Hf Hf Hf O O O O O Hf O Hf O O O Hf O O O O O O O Hf Hf Hf Hf Hf O Hf Hf O O O O O O Hf O O Hf O O O Hf O O Hf O O O O Li O Li Li O Li O O O Li Eu Eu Li", "tags": "10101110010010010110101010010010010000111011101000000100111001110110001011212111111121122221121212111121122121122222111111212111111121111221111111111111111111", "positions_angstrom": [[3.695, 1.201, 9.909], [4.858, 1.587, 7.612], [5.017, 6.891, 9.491], [4.294, 5.002, 6.69], [0.872, 4.041, 11.108], [3.554, 0.491, 11.387], [2.885, 8.193, 14.925], [9.667, 4.363, 6.095], [8.791, 8.791, 8.238], [2.006, -0.02, 11.512], [9.619, 6.216, 7.758], [8.195, 3.984, 6.715], [4.258, 6.044, 10.619], [8.882, 0.385, 5.143], [7.023, 5.058, 6.359], [10.256, 3.625, 10.006], [2.601, 3.229, 5.879], [6.972, 8.774, 12.427], [7.808, 2.499, 10.465], [2.325, 1.642, 5.98], [3.91, 4.472, 12.726], [7.65, 1.052, 5.989], [3.777, 6.837, 14.864], [9.894, 7.629, 8.494], [0.18, 9.821, 13.179], [5.708, 5.776, 6.947], [1.197, 8.036, 6.219], [0.427, 5.459, 11.729], [0.794, 8.129, 7.816], [0.125, 5.529, 6.664], [6.006, 8.008, 10.153], [8.999, 10.402, 8.244], [2.305, 1.253, 7.583], [5.21, 7.418, 17.16], [0.942, 1.291, 5.237], [7.701, 0.554, 7.541], [5.988, 5.991, 8.535], [3.509, 1.893, 8.489], [4.504, 9.678, 11.391], [9.398, 7.227, 12.739], [3.949, 4.494, 11.09], [0.524, 9.231, 5.366], [6.054, 9.265, 11.221], [1.541, 9.279, 12.554], [1.381, 4.614, 14.297], [8.339, 3.732, 8.312], [0.907, 3.132, 13.886], [3.242, 3.494, 8.499], [4.696, 9.592, 7.055], [5.389, 7.23, 6.285], [7.774, 2.646, 5.936], [4.857, 0.524, 6.354], [4.173, 8.086, 6.963], [8.029, 5.031, 10.786], [3.883, 7.493, 8.457], [3.593, 0.827, 5.37], [8.625, 3.864, 9.9], [-0.036, 7.472, 18.4], [-0.015, 7.0, 11.563], [1.544, 5.079, 7.324], [6.196, 0.616, 5.456], [8.628, 0.937, 12.445], [5.117, 3.541, 10.606], [9.904, 7.367, 10.088], [0.556, 6.672, 5.598], [9.196, 0.39, 9.796], [2.392, 4.174, 10.659], [10.387, 0.167, 5.723], [2.803, 8.039, 6.102], [2.924, 4.26, 7.094], [8.129, 0.962, 10.919], [10.269, 0.291, 7.334], [4.842, 2.217, 19.462], [8.194, 0.558, 19.774], [5.894, 4.026, 20.862], [0.665, 0.41, 19.164], [1.619, 5.772, 21.838], [4.798, 5.829, 19.552], [9.494, 2.11, 17.567], [1.132, 5.891, 18.262], [4.266, 5.788, 16.59], [4.642, 2.902, 13.784], [3.99, 1.514, 12.51], [8.262, 7.586, 19.89], [9.304, 0.524, 21.616], [2.323, 5.364, 16.82], [9.448, 9.507, 17.631], [5.892, 0.526, 20.869], [8.09, 2.273, 21.963], [2.949, 7.524, 21.8], [6.782, 5.778, 20.243], [2.796, 9.054, 13.528], [7.063, 9.074, 18.149], [1.619, 9.27, 21.842], [3.764, 7.518, 19.942], [6.783, 2.275, 20.244], [0.772, 2.23, 18.6], [8.088, 5.768, 21.959], [7.471, 5.752, 18.247], [8.632, 7.738, 15.623], [1.959, 2.069, 14.485], [6.146, 0.638, 17.115], [9.306, 4.024, 21.604], [4.502, 1.726, 15.448], [5.063, 9.402, 17.349], [2.945, 0.522, 21.79], [10.368, 2.266, 20.9], [8.208, 0.497, 15.359], [6.782, 9.276, 20.247], [8.298, 3.996, 19.903], [2.334, 5.639, 19.931], [8.088, 9.27, 21.969], [10.367, 5.771, 20.903], [10.366, 9.27, 20.912], [5.892, 7.526, 20.87], [0.579, 4.019, 22.676], [4.0, 4.014, 19.978], [3.852, 0.531, 19.979], [8.091, 2.22, 14.439], [8.683, 4.062, 17.854], [5.597, 2.736, 16.887], [4.483, 4.084, 17.851], [9.304, 7.524, 21.612], [8.554, 7.582, 17.664], [2.947, 4.026, 21.788], [1.24, 10.089, 16.448], [2.018, 2.364, 17.124], [2.412, 9.296, 20.034], [4.895, 4.256, 15.378], [1.323, 7.881, 11.754], [2.663, 0.82, 16.055], [4.832, 9.251, 19.398], [0.579, 0.524, 22.685], [8.184, 0.514, 17.577], [6.539, 2.809, 13.312], [3.715, 9.338, 15.783], [0.146, 4.161, 18.735], [1.618, 2.271, 21.836], [0.578, 7.518, 22.684], [2.554, 7.609, 18.242], [1.017, 9.254, 18.203], [9.741, 5.548, 16.858], [7.104, 2.624, 18.295], [2.407, 2.37, 19.96], [3.525, 0.268, 17.906], [7.74, 6.823, 11.491], [7.441, 3.294, 15.984], [2.172, 3.774, 15.963], [5.843, 2.016, 9.913], [6.721, 0.173, 10.607], [2.9, 5.63, 13.736], [0.799, 2.872, 12.254], [9.858, 3.026, 14.363], [1.367, 7.666, 15.184], [6.702, 3.823, 11.6], [8.645, 9.23, 13.913], [10.288, 6.26, 14.852], [0.179, 0.952, 12.165]]}, "run_times": ["melt and quench of 2 cells with the learned potential PET-MAD, 64 runs (158 atoms): 2,385 to 8,023 s each on 4 vCPUs (AMD EPYC, Intel Xeon).", "r²SCAN relaxation in VASP, 128 runs (158 atoms): 841 to 3,343 s each on 16 vCPUs (AMD EPYC, Intel Xeon).", "HSE06 single point in VASP, 4 runs (158 atoms): 1,158 to 1,667 s each on 16 vCPUs (AMD EPYC, Intel Xeon)."]}